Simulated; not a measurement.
{"material": "Sb(0001) on ZrO₂(001) (baddeleyite structure)", "family": "metal films on oxides and halides", "design": {"metal": "Sb(0001)", "substrate": "ZrO2(001)"}, "interface": "Sb(0001) on ZrO₂(001) (baddeleyite structure)", "metal_structure": "α-arsenic", "model": "A clean film on a clean face, at 0 K. It is strained to a common cell with at least six of its atoms to a layer, and never to a smaller one or a multiple of that, even where the two lattices match, so it usually meets the face at many different sites. The work of adhesion is the work to part them, or twice the metal's surface energy if that is less. The contact angle follows from it by the Young–Dupré equation.", "method": "r²SCAN+rVV10 with PAW at 450 eV, in the DFT code. The learned potential PET-MAD searched for the face's reconstruction and the film's placing, and DFT relaxed the lowest that it found, with the ceramic's lower half held and the film's outer layers rigid. There is no dipole correction. Each material's crystal and surface energy, and an insulator's band edges, were calculated once beforehand, and aren't among this design's timed runs.", "check_against_measurements": {"summary": "The work of adhesion was compared with published wetting, mostly read at second hand (Harding 1970, Ogino 1973, Li 1992, Gladkikh 2015, and others). Nearly all is of liquid drops, whose works were divided by 0.78, the median ratio of the liquids' measured tensions to the calculated surface energies. On 46 pairs, changes were 0.73 J/m² off, against 0.84 for predicting none, but changes of substrate alone were no better than predicting none, and Fe, Co and Ni on silica came out about 1 J/m² too low. So the least change is supported only for a change of metal. A single contact angle, fitted to all pairs, does better, at 0.60. Pairs that reacted in the laboratory were left out, though some are allowed here, such as Ti on MgO. The angle was not scored, and the height and the barrier are unchecked. Three pairs that were found later, on Y₂O₃ and BaTiO₃, were missed by 0.4 to 0.6 J/m², and leave those figures nearly as they are. Only 16 of the listed crystals were compared, so the rest are unchecked, as are films of Sb, Bi and compounds.", "properties": {"work of adhesion": {"bar": "missed, with an error in a change of 0.73 J/m² where at most 0.45 was allowed, and 73% of signs right where 80% were needed", "least_change_taken_as_resolved": "0.8 J/m²"}}, "failed": {"a work of adhesion's change between two substrates": "an error in a change of 0.68 J/m², against a bar of 0.45 and 0.60 for predicting no change"}}, "known_limit": "The work to part is the strained film's, while the metal's surface energy is the unstrained one. The contact angle, the cap on the work of adhesion and any interface energy therefore mix the two, and may be biased where the strain changes the film's area by over 5%, as it does in this cell. The size of that bias wasn't calculated.", "work_of_adhesion_J_per_m2": 0.45, "work_to_part_J_per_m2": 0.45, "work_to_part_before_sides_relax_J_per_m2": 0.48, "work_to_part_by_PET_MAD_J_per_m2": 0.28, "given_back_as_sides_relax_J_per_m2": {"film": 0.02, "ceramic": 0.01}, "contact_angle_degrees": 61, "metal_surface_energy_J_per_m2": 0.3, "ceramic_surface_energy_mean_of_both_faces_J_per_m2": 1.85, "first_layer_above_highest_ceramic_atom_angstrom": 2.33, "first_layer_to_nearest_ceramic_atom": {"Sb–O": {"least_angstrom": 3.05, "mean_angstrom": 3.19, "film_atoms": 9, "film_atoms_near_the_least": 9, "near_means_within_angstrom": 0.35}, "Sb–Zr": {"least_angstrom": 3.23, "mean_angstrom": 3.52, "film_atoms": 9, "film_atoms_near_the_least": 5, "near_means_within_angstrom": 0.35}}, "in_the_top_angstrom_of_a_cell_of_the_bare_face": "2 O and 1 Zr", "area_angstrom2": 134.2, "film_principal_strains": [-0.0202, -0.0616], "angle_as_laid_between_film_shortest_in_plane_bond_and_face_shortest_repeat_degrees": 16.2, "k_mesh": [4, 2, 1], "electron_barrier_with_HSE06_edges_eV": 1.53, "ceramic_HSE06_gap_on_its_mesh_eV": 5.23, "barrier_range_over_the_middle_atoms_eV": 0.51, "barrier_definition": "The bulk's HSE06 conduction edge, lined up on the electrostatic potential at the slab's middle atoms, less the slab's r²SCAN+rVV10 Fermi level. The range is the span of those atoms' line-ups. That span is between single sites of a thin, relaxed slab, and isn't the mean's error. In 173 test designs the innermost atoms alone moved the mean by at most about 0.25 eV.", "bulk_HSE06_and_r2SCAN_edges_seconds_on_16_CPUs": 103, "crystals": ["ZrO₂ is indexed in P21/c, with a = 5.131 Å, b = 5.232 Å, c = 5.290 Å, β = 99.2°, as DFT relaxed it.", "Sb is indexed in R-3m, with a = 4.328 Å, c = 11.344 Å, as DFT relaxed it. It started from the Crystallography Open Database's entry 9009655, which PET-MAD relaxed first."], "structure_relaxed_by_PET_MAD": {"cell_angstrom": [[5.131, 5.232, 0.0], [-15.392, 10.465, 0.0], [0.0, 0.0, 33.085]], "elements": ["O", "O", "O", "O", "O", "O", "O", "O", "O", "O", "Zr", "Zr", "Zr", "Zr", "Zr", "Zr", "Zr", "Zr", "Zr", "Zr", "O", "O", "O", "O", "O", "O", "O", "O", "O", "O", "O", "O", "O", "O", "O", "O", "O", "O", "O", "O", "Zr", "Zr", "Zr", "Zr", "Zr", "Zr", "Zr", "Zr", "Zr", "Zr", "O", "O", "O", "O", "O", "O", "O", "O", "O", "O", "O", "O", "O", "O", "O", "O", "O", "O", "O", "O", "Zr", "Zr", "Zr", "Zr", "Zr", "Zr", "Zr", "Zr", "Zr", "Zr", "O", "O", "O", "O", "O", "O", "O", "O", "O", "O", "O", "O", "O", "O", "O", "O", "O", "O", "O", "O", "Zr", "Zr", "Zr", "Zr", "Zr", "Zr", "Zr", "Zr", "Zr", "Zr", "O", "O", "O", "O", "O", "O", "O", "O", "O", "O", "Sb", "Sb", "Sb", "Sb", "Sb", "Sb", "Sb", "Sb", "Sb", "Sb", "Sb", "Sb", "Sb", "Sb", "Sb", "Sb", "Sb", "Sb", "Sb", "Sb", "Sb", "Sb", "Sb", "Sb", "Sb", "Sb", "Sb", "Sb", "Sb", "Sb", "Sb", "Sb", "Sb", "Sb", "Sb", "Sb", "Sb", "Sb", "Sb", "Sb", "Sb", "Sb", "Sb", "Sb", "Sb", "Sb", "Sb", "Sb", "Sb", "Sb", "Sb", "Sb", "Sb", "Sb"], "positions_angstrom": [[-8.759, 11.987, 5.5], [-3.629, 6.755, 5.5], [-8.759, 6.755, 5.5], [-13.89, 11.987, 5.5], [1.502, 6.755, 5.5], [-11.561, 9.428, 5.853], [-1.3, 9.428, 5.853], [-6.431, 9.428, 5.853], [3.831, 4.196, 5.853], [-1.3, 4.196, 5.853], [-9.981, 10.706, 6.418], [-4.851, 5.473, 6.418], [-4.851, 10.706, 6.418], [-15.112, 10.706, 6.418], [0.28, 5.473, 6.418], [-7.605, 13.25, 6.655], [-2.474, 8.018, 6.655], [-7.605, 8.018, 6.655], [2.656, 2.786, 6.655], [-2.474, 2.786, 6.655], [-6.096, 12.016, 7.164], [-0.965, 6.784, 7.164], [-6.096, 6.784, 7.164], [-11.226, 12.016, 7.164], [-0.965, 1.551, 7.164], [-9.188, 14.378, 7.59], [-4.058, 9.145, 7.59], [-9.188, 9.145, 7.59], [1.073, 3.913, 7.59], [-4.058, 3.913, 7.59], [-8.831, 11.688, 8.071], [-3.7, 6.456, 8.071], [-8.831, 6.456, 8.071], [-13.962, 11.688, 8.071], [1.43, 6.456, 8.071], [-11.979, 8.782, 8.598], [-1.718, 8.782, 8.598], [-6.849, 8.782, 8.598], [3.413, 3.55, 8.598], [-1.718, 3.55, 8.598], [-10.307, 7.626, 9.004], [-0.045, 7.626, 9.004], [-5.176, 7.626, 9.004], [-10.307, 12.858, 9.004], [-0.045, 2.394, 9.004], [-13.178, 10.229, 9.369], [-2.917, 10.229, 9.369], [-8.047, 10.229, 9.369], [2.214, 4.996, 9.369], [-2.917, 4.996, 9.369], [-6.39, 11.41, 9.763], [-1.259, 6.177, 9.763], [-6.39, 6.177, 9.763], [-11.52, 11.41, 9.763], [-1.259, 0.945, 9.763], [-9.638, 14.346, 10.402], [-4.507, 9.114, 10.402], [-9.638, 9.114, 10.402], [0.624, 3.881, 10.402], [-4.507, 3.881, 10.402], [-9.182, 11.797, 10.741], [-4.055, 6.563, 10.744], [-9.181, 6.566, 10.743], [1.076, 1.331, 10.746], [1.082, 6.566, 10.739], [-12.397, 9.51, 11.254], [-2.138, 9.514, 11.255], [-7.266, 9.51, 11.256], [2.993, 4.28, 11.255], [-2.135, 4.275, 11.254], [-5.618, 10.692, 11.675], [-0.489, 5.461, 11.673], [-5.623, 5.464, 11.681], [-10.752, 10.697, 11.677], [4.64, 5.461, 11.68], [-8.485, 13.318, 12.034], [-3.359, 8.084, 12.034], [-8.487, 8.09, 12.04], [1.77, 2.856, 12.038], [-3.354, 2.856, 12.037], [-6.816, 12.135, 12.466], [-1.696, 6.899, 12.457], [-6.814, 6.915, 12.478], [-11.955, 12.14, 12.465], [-1.68, 1.679, 12.476], [-9.96, 14.464, 12.977], [-4.843, 9.224, 12.982], [-9.969, 9.233, 12.979], [0.28, 3.991, 12.982], [-4.829, 4.005, 12.976], [-9.619, 11.774, 13.51], [-4.483, 6.54, 13.536], [-9.606, 6.532, 13.506], [0.656, 1.303, 13.535], [0.643, 6.534, 13.49], [-12.694, 8.924, 13.888], [-2.438, 8.926, 13.868], [-7.578, 8.938, 13.901], [2.682, 3.707, 13.876], [-2.441, 3.696, 13.905], [-11.198, 7.648, 14.381], [-0.944, 7.654, 14.372], [-6.064, 7.692, 14.387], [-11.202, 12.919, 14.374], [-0.934, 2.433, 14.391], [-13.921, 10.227, 14.671], [-3.656, 10.24, 14.654], [-8.838, 10.241, 14.668], [1.44, 5.014, 14.654], [-3.693, 4.992, 14.679], [-7.251, 11.506, 15.238], [-2.103, 6.277, 15.243], [-7.221, 6.276, 15.235], [-12.349, 11.525, 15.245], [3.011, 6.269, 15.23], [-10.071, 8.906, 15.565], [-4.961, 3.671, 15.556], [-4.918, 8.971, 15.578], [-10.084, 14.187, 15.562], [0.212, 3.709, 15.579], [4.336, 7.354, 17.97], [8.27, 8.589, 17.922], [1.487, 10.355, 17.929], [5.522, 11.454, 17.853], [-1.419, 13.204, 17.956], [2.596, 14.42, 17.896], [-4.198, 16.156, 17.884], [-5.307, 11.997, 17.889], [-8.209, 15.011, 17.922], [7.758, 10.896, 19.56], [6.666, 6.847, 19.563], [-0.189, 8.571, 19.41], [3.832, 9.767, 19.452], [-3.051, 11.467, 19.577], [0.945, 12.694, 19.497], [-5.856, 14.388, 19.412], [-1.905, 15.58, 19.499], [-4.764, 18.494, 19.445], [6.153, 9.169, 22.293], [5.013, 5.099, 22.293], [3.303, 12.076, 22.293], [2.163, 8.006, 22.293], [0.453, 14.983, 22.293], [-0.688, 10.913, 22.293], [-2.398, 17.89, 22.293], [-3.538, 13.82, 22.293], [-6.388, 16.727, 22.293], [4.443, 7.425, 23.804], [8.434, 8.588, 23.804], [1.593, 10.332, 23.804], [5.583, 11.494, 23.804], [-1.258, 13.238, 23.804], [2.733, 14.401, 23.804], [-4.108, 16.145, 23.804], [-5.248, 12.076, 23.804], [-8.099, 14.983, 23.804], [7.864, 10.913, 26.075], [6.723, 6.843, 26.075], [-0.118, 8.588, 26.075], [3.873, 9.75, 26.075], [-2.968, 11.494, 26.075], [1.023, 12.657, 26.075], [-5.818, 14.401, 26.075], [-1.828, 15.564, 26.075], [-4.678, 18.471, 26.075], [6.153, 9.169, 27.585], [5.013, 5.099, 27.585], [3.303, 12.076, 27.585], [2.163, 8.006, 27.585], [0.453, 14.983, 27.585], [-0.688, 10.913, 27.585], [-2.398, 17.89, 27.585], [-3.538, 13.82, 27.585], [-6.388, 16.727, 27.585]]}, "structure_relaxed_by_DFT": {"cell_angstrom": [[5.131, 5.232, 0.0], [-15.392, 10.465, 0.0], [0.0, 0.0, 33.085]], "elements": ["O", "O", "O", "O", "O", "O", "O", "O", "O", "O", "Zr", "Zr", "Zr", "Zr", "Zr", "Zr", "Zr", "Zr", "Zr", "Zr", "O", "O", "O", "O", "O", "O", "O", "O", "O", "O", "O", "O", "O", "O", "O", "O", "O", "O", "O", "O", "Zr", "Zr", "Zr", "Zr", "Zr", "Zr", "Zr", "Zr", "Zr", "Zr", "O", "O", "O", "O", "O", "O", "O", "O", "O", "O", "O", "O", "O", "O", "O", "O", "O", "O", "O", "O", "Zr", "Zr", "Zr", "Zr", "Zr", "Zr", "Zr", "Zr", "Zr", "Zr", "O", "O", "O", "O", "O", "O", "O", "O", "O", "O", "O", "O", "O", "O", "O", "O", "O", "O", "O", "O", "Zr", "Zr", "Zr", "Zr", "Zr", "Zr", "Zr", "Zr", "Zr", "Zr", "O", "O", "O", "O", "O", "O", "O", "O", "O", "O", "Sb", "Sb", "Sb", "Sb", "Sb", "Sb", "Sb", "Sb", "Sb", "Sb", "Sb", "Sb", "Sb", "Sb", "Sb", "Sb", "Sb", "Sb", "Sb", "Sb", "Sb", "Sb", "Sb", "Sb", "Sb", "Sb", "Sb", "Sb", "Sb", "Sb", "Sb", "Sb", "Sb", "Sb", "Sb", "Sb", "Sb", "Sb", "Sb", "Sb", "Sb", "Sb", "Sb", "Sb", "Sb", "Sb", "Sb", "Sb", "Sb", "Sb", "Sb", "Sb", "Sb", "Sb"], "positions_angstrom": [[-8.759, 11.987, 5.5], [-3.629, 6.755, 5.5], [-8.759, 6.755, 5.5], [-13.89, 11.987, 5.5], [1.502, 6.755, 5.5], [-11.561, 9.428, 5.853], [-1.3, 9.428, 5.853], [-6.431, 9.428, 5.853], [3.831, 4.196, 5.853], [-1.3, 4.196, 5.853], [-9.981, 10.706, 6.418], [-4.851, 5.473, 6.418], [-4.851, 10.706, 6.418], [-15.112, 10.706, 6.418], [0.28, 5.473, 6.418], [-7.605, 13.25, 6.655], [-2.474, 8.018, 6.655], [-7.605, 8.018, 6.655], [2.656, 2.786, 6.655], [-2.474, 2.786, 6.655], [-6.096, 12.016, 7.164], [-0.965, 6.784, 7.164], [-6.096, 6.784, 7.164], [-11.226, 12.016, 7.164], [-0.965, 1.551, 7.164], [-9.188, 14.378, 7.59], [-4.058, 9.145, 7.59], [-9.188, 9.145, 7.59], [1.073, 3.913, 7.59], [-4.058, 3.913, 7.59], [-8.831, 11.688, 8.071], [-3.7, 6.456, 8.071], [-8.831, 6.456, 8.071], [-13.962, 11.688, 8.071], [1.43, 6.456, 8.071], [-11.979, 8.782, 8.598], [-1.718, 8.782, 8.598], [-6.849, 8.782, 8.598], [3.413, 3.55, 8.598], [-1.718, 3.55, 8.598], [-10.307, 7.626, 9.004], [-0.045, 7.626, 9.004], [-5.176, 7.626, 9.004], [-10.307, 12.858, 9.004], [-0.045, 2.394, 9.004], [-13.178, 10.229, 9.369], [-2.917, 10.229, 9.369], [-8.047, 10.229, 9.369], [2.214, 4.996, 9.369], [-2.917, 4.996, 9.369], [-6.39, 11.41, 9.763], [-1.259, 6.177, 9.763], [-6.39, 6.177, 9.763], [-11.52, 11.41, 9.763], [-1.259, 0.945, 9.763], [-9.638, 14.346, 10.402], [-4.507, 9.114, 10.402], [-9.638, 9.114, 10.402], [0.624, 3.881, 10.402], [-4.507, 3.881, 10.402], [-9.184, 11.8, 10.72], [-4.057, 6.565, 10.722], [-9.183, 6.568, 10.722], [1.075, 1.333, 10.724], [1.08, 6.569, 10.717], [-12.398, 9.512, 11.247], [-2.139, 9.516, 11.246], [-7.268, 9.514, 11.249], [2.992, 4.282, 11.246], [-2.137, 4.279, 11.248], [-5.62, 10.697, 11.679], [-0.491, 5.466, 11.675], [-5.626, 5.467, 11.683], [-10.755, 10.7, 11.679], [4.638, 5.465, 11.682], [-8.491, 13.316, 12.039], [-3.363, 8.084, 12.039], [-8.491, 8.088, 12.045], [1.767, 2.854, 12.043], [-3.361, 2.854, 12.042], [-6.817, 12.147, 12.435], [-1.697, 6.91, 12.424], [-6.815, 6.926, 12.442], [-11.957, 12.148, 12.433], [-1.681, 1.691, 12.441], [-9.968, 14.474, 12.965], [-4.849, 9.236, 12.972], [-9.98, 9.241, 12.968], [0.272, 4.001, 12.971], [-4.841, 4.012, 12.963], [-9.616, 11.785, 13.474], [-4.479, 6.552, 13.497], [-9.602, 6.545, 13.477], [0.657, 1.314, 13.499], [0.649, 6.545, 13.455], [-12.71, 8.919, 13.883], [-2.45, 8.922, 13.861], [-7.59, 8.928, 13.891], [2.673, 3.7, 13.865], [-2.457, 3.687, 13.897], [-11.194, 7.659, 14.373], [-0.944, 7.66, 14.364], [-6.062, 7.696, 14.377], [-11.205, 12.921, 14.369], [-0.93, 2.446, 14.378], [-13.933, 10.229, 14.669], [-3.665, 10.239, 14.656], [-8.84, 10.246, 14.66], [1.436, 5.018, 14.649], [-3.7, 4.997, 14.672], [-7.237, 11.491, 15.185], [-2.092, 6.257, 15.189], [-7.199, 6.251, 15.182], [-12.341, 11.504, 15.195], [3.028, 6.254, 15.174], [-10.064, 8.895, 15.538], [-4.954, 3.645, 15.526], [-4.918, 8.948, 15.554], [-10.091, 14.167, 15.535], [0.216, 3.696, 15.552], [4.352, 7.326, 17.956], [8.256, 8.609, 17.908], [1.462, 10.392, 17.901], [5.525, 11.479, 17.772], [-1.442, 13.217, 17.96], [2.606, 14.433, 17.878], [-4.229, 16.202, 17.834], [-5.272, 11.98, 17.846], [-8.205, 15.014, 17.914], [7.723, 10.911, 19.527], [6.671, 6.849, 19.562], [-0.187, 8.561, 19.367], [3.832, 9.776, 19.367], [-3.054, 11.46, 19.577], [0.932, 12.717, 19.48], [-5.838, 14.368, 19.353], [-1.934, 15.612, 19.443], [-4.787, 18.508, 19.426], [6.17, 9.18, 22.198], [5.03, 5.11, 22.198], [3.32, 12.087, 22.198], [2.18, 8.017, 22.198], [0.47, 14.994, 22.198], [-0.671, 10.924, 22.198], [-2.381, 17.901, 22.198], [-3.521, 13.831, 22.198], [-6.371, 16.738, 22.198], [4.46, 7.436, 23.708], [8.451, 8.599, 23.708], [1.61, 10.343, 23.708], [5.6, 11.506, 23.708], [-1.241, 13.25, 23.708], [2.75, 14.412, 23.708], [-4.091, 16.157, 23.708], [-5.231, 12.087, 23.708], [-8.082, 14.994, 23.708], [7.88, 10.924, 25.98], [6.74, 6.854, 25.98], [-0.101, 8.599, 25.98], [3.89, 9.761, 25.98], [-2.951, 11.506, 25.98], [1.04, 12.668, 25.98], [-5.801, 14.412, 25.98], [-1.811, 15.575, 25.98], [-4.661, 18.482, 25.98], [6.17, 9.18, 27.49], [5.03, 5.11, 27.49], [3.32, 12.087, 27.49], [2.18, 8.017, 27.49], [0.47, 14.994, 27.49], [-0.671, 10.924, 27.49], [-2.381, 17.901, 27.49], [-3.521, 13.831, 27.49], [-6.371, 16.738, 27.49]]}, "run_times": ["search of a film's placings with PET-MAD (174 atoms): 152 s on 16 vCPUs (AMD EPYC).", "r²SCAN+rVV10 relaxation of a slab, 5 runs (54 to 174 atoms): 53 to 819 s each on 16 vCPUs (AMD EPYC, Intel Xeon).", "r²SCAN+rVV10 levels of a slab (174 atoms): 194 s on 16 vCPUs (AMD EPYC)."]}